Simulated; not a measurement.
{"formula": "YMn3Al4O12", "space_group": "Im-3", "property": "magnetic ordering temperature, exchange couplings and magnons", "method": {"name": "r²SCAN+U (U = 1.7 eV on Mn) fit to collinear orders' energies, with a classical Monte Carlo", "program": "The DFT code and UppASD 6.0.2", "known_error": "On oxides and fluorides with a U it was mostly too low, and came within a quarter of the measured ordering temperature for 7 of 9 in our first test but only 1 of 11 in a second, where it gave 0.1 to 2 times the measured one, and it was far too high for a ferromagnetic iodide."}, "notes": ["The couplings are from the energies of collinear orders, with the relaxed crystal held. 12 runs were made, in cells of up to 40 atoms. The k-meshes have 30 to 64 points.", "The magnons are from linear spin-wave theory without anisotropy.", "The Curie–Weiss temperature is much rougher than an ordering temperature, and can have the wrong sign where couplings compete.", "A coupling's neighbours are the number of such pairs that an atom of its first site has, on average.", "With the same couplings, quantum spins S would have mean-field and Curie–Weiss temperatures (S + 1)/S times as large as these classical ones.", "With a U the couplings and magnons may still be too strong. Classical spins order too low, which can hide that in the temperature.", "The remaining notes are on the crystal's structure and ground state.", "In our tests on oxides, the gap in r²SCAN with a U missed measured ones by 0.5 eV on average, and was about as often too wide as too narrow.", "r²SCAN+U can choose the wrong magnetic order, or give one to a crystal that really has none."], "structure": {"cell": {"a": 7.174}, "sites": [["Y", "2a", 0, 0, 0], ["Mn", "6b", 0, 0.5, 0.5], ["Al", "8c", 0.25, 0.25, 0.25], ["O", "24g", 0, 0.181, 0.3021]], "relaxed_in": "r²SCAN+U (U = 1.7 eV on Mn)", "starting_structure": "a calculated one from the Open Quantum Materials Database"}, "values": {"neel_temperature_K": 21, "mean_field_temperature_K": 39, "curie_weiss_temperature_K": -55, "model_keeps_the_order": true, "magnon_bandwidth_meV": 5.4, "fastest_magnon_speed_km_per_s": 1.5, "mean_spins_with_what_they_induce_μB": {"Mn": 4.0}, "chief_couplings": [{"pair": "Mn–Mn", "distance_Å": 3.59, "neighbours": 4, "spins": "opposed", "J_meV": -3.06}, {"pair": "Mn–Mn", "distance_Å": 5.07, "neighbours": 8, "spins": "parallel", "J_meV": -0.19}, {"pair": "Mn–Mn", "distance_Å": 7.17, "neighbours": 2, "spins": "parallel", "J_meV": -0.27}]}, "ground_state": {"method": "r²SCAN+U", "program": "dft", "energy_above_hull_meV_per_atom": 2, "magnetic_order": "antiferromagnetic"}, "notes_on_the_results": {"notes": ["They are fitted to E = −Σ J e·e over pairs of unit vectors, so a positive J favours parallel spins. There are 6 couplings, out to 7.2 Å, which take in those of longer bonds. Of the couplings, 3 are too small to tell from none, and taken as none. The fit misses the energies by 0.11 meV per spin, where those energies span 12 meV per spin.", "All of one atom's couplings add up to: Mn +10.2 meV. In such a sum each counts as positive where it favours this order. In the model, parallel spins lie 12 meV per spin above this order, with the structure held.", "In the model this order is stable against every small turn, so no spiral, canting or other order lies lower."]}, "run_times": {"this_property": ["r²SCAN+U single point, 4 runs (spin-polarised): from 7 s to 24 s (both of those: 20 atoms, 4×4×4 k-mesh) on 4 vCPUs (AMD EPYC), summing to 64 s.", "r²SCAN+U single point, 8 runs (40 atoms, spin-polarised): from 13 s to 74 s (both of those: 30 k-points) on 16 vCPUs, summing to 4.0 min.", "UppASD, classical Heisenberg Monte Carlo temperature scan with the model's ground state and spin waves (6 spins and 42 couplings per cell, supercells of some thousands of spins): 20 s on 16 vCPUs (AMD EPYC).", "Together these used 73 vCPU-minutes."]}}